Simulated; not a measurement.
{"material": "amorphous Hf₅₄Ti₃₃La₁₃ oxide", "family": "amorphous high-κ oxides", "design": {"base": "Hf", "second": "Ti", "second_percent": 33, "third": "La", "third_percent": 13, "fourth": null, "fourth_percent": 0, "nitrogen": 0}, "nominal_atomic_percent": {"Hf": 18.4, "La": 4.43, "O": 65.93, "Ti": 11.24}, "method": "One cell of this glass, which learned potentials quenched from the melt and DFT then relaxed. One cell's values scatter about the glass's. Springs kept the hot anions from pairing. So fast a quench leaves more disorder than a real glass has, and the composition may really crystallise or unmix. VASP then calculated the cells in r²SCAN+rVV10 at one k-point, without spin. A cell counts as relaxed if no force is over 0.15 eV/Å. A learned potential proposes how the ions follow a strain or a field, and directions in which it slides are pinned. That can leave one cell's modulus a fifth too high. The moduli are Voigt's averages, an upper bound. Neighbours are counted within 1.32 times the cation's usual distance to its three nearest anions, and their means are over the cations. The mean bond length averages each kind of bond's median. The formation energy is from the elements' crystals and molecules, whose runs had their own cutoff and k-meshes, with no correction. The electrons' responses are plain r²SCAN's. The spectrum is of independent electrons on a finer mesh, with the empty bands raised by HSE06's shift. Tauc's line is fitted where α is 30,000 to 200,000 per cm, and no gap is given where it ends well below the cells' lowest transitions. The index is at 633 nm, from ε∞ in a finite field, with that spectrum's dispersion.", "check_against_measurements": {"summary": "Against measurements on dense films and bulk glasses of oxides and oxynitrides, this method's mean error, and its root-mean-square error in a change, were: density 1% low and 5% (45 cases); Young's modulus 18% low and 21% (29 cases); index 1% high and 3% (34 cases); dielectric constant κ 3% low and 37% (76 cases); Tauc gap 13% low and 23% (31 cases, and 1 with no value). Over amorphous materials of all sorts, they were 1% high and 2% for 50 bond lengths, and 1% high and 13% for 53 coordination numbers. No formation energy or thermal conductivity was compared.", "properties": {"density": {"bar": "met", "least_change_taken_as_resolved": "12%"}, "Young's modulus": {"bar": "missed, with an error in a change of 21% (23% among films), against a bar of 11% and 64% for predicting no change", "least_change_taken_as_resolved": "26%"}, "refractive index": {"bar": "missed, with an error in a change of 4.1% among films, against a bar of 3.5% and 19% for predicting no change", "least_change_taken_as_resolved": "7%"}, "dielectric constant κ": {"bar": "missed, with an error in a change of 37% (45% among films), against a bar of 15% and 90% for predicting no change", "least_change_taken_as_resolved": "57%"}, "Tauc gap": {"bar": "missed, with an error in a change of 23%, against a bar of 9% and 39% for predicting no change", "least_change_taken_as_resolved": "26%"}, "mean bond length": {"bar": "missed, with an error in a change of 2.7% among films, against a bar of 2% and 22% for predicting no change", "least_change_taken_as_resolved": "4%"}, "mean coordination number": {"bar": "missed, with an error in a change of 13% (15% among films), against a bar of 10% and 69% for predicting no change", "least_change_taken_as_resolved": "17%"}}}, "atoms_in_the_cell": {"Hf": 18, "La": 4, "O": 64, "Ti": 11}, "density_g_per_cm3": 7.306, "youngs_modulus_gpa": 135.552, "mean_coordination": 6.394, "mean_bond_length_angstrom": 2.135, "formation_energy_ev_per_atom": -3.616, "static_dielectric_constant": 20.812, "refractive_index": 2.156, "tauc_gap_ev": 4.433, "bulk_modulus_gpa": 131.25, "shear_modulus_gpa": 51.041, "electronic_dielectric_constant": 4.474, "hse06_gap_between_levels_at_gamma_ev": 4.118, "failures": [], "structure_from_the_learned_potential": {"cubic_cell_side_angstrom": 10.67, "positions_angstrom": {"Hf": [[4.78, 3.934, 0.995], [7.753, 3.372, 2.604], [7.096, 1.099, 10.402], [2.972, 4.524, 6.847], [7.207, 7.647, 6.464], [9.809, 8.555, 9.047], [5.168, 0.037, 6.49], [9.711, 0.866, 1.917], [3.929, 7.705, 6.031], [0.985, 7.862, 1.295], [6.845, 10.215, 3.467], [9.104, 1.39, 5.124], [4.258, 9.16, 0.445], [9.7, 8.488, 3.544], [2.551, 6.019, 3.36], [5.213, 2.485, 4.345], [7.41, 8.782, 0.503], [0.595, 7.317, 5.816]], "La": [[3.133, 10.116, 3.393], [7.796, 5.043, 9.862], [5.989, 6.787, 3.056], [1.574, 0.131, 6.843]], "O": [[6.33, 0.658, 8.295], [5.459, 8.735, 7.038], [10.649, 7.323, 7.748], [9.272, 3.285, 5.963], [8.431, 8.89, 7.515], [10.619, 9.562, 1.883], [6.796, 4.818, 1.472], [2.841, 8.389, 1.738], [1.219, 4.33, 3.428], [5.163, 0.388, 4.377], [5.026, 5.203, 10.101], [7.744, 10.641, 1.503], [9.916, 7.0, 2.0], [9.669, 4.486, 0.808], [8.462, 1.793, 9.013], [7.793, 8.327, 2.454], [7.296, 1.696, 3.896], [0.871, 7.764, 9.998], [8.994, 4.919, 3.386], [5.265, 9.462, 2.31], [9.56, 4.484, 8.528], [3.471, 7.925, 9.643], [1.024, 7.451, 3.657], [2.413, 6.168, 5.495], [3.8, 0.829, 7.669], [5.677, 2.525, 10.141], [3.909, 7.563, 3.995], [9.129, 7.18, 5.035], [5.736, 7.578, 0.398], [5.907, 10.08, 10.447], [5.584, 2.138, 6.311], [7.415, 0.201, 5.971], [6.827, 4.126, 4.518], [2.962, 3.067, 0.81], [3.448, 9.712, 5.656], [9.003, 10.434, 3.729], [0.212, 9.185, 5.256], [4.189, 5.258, 2.451], [9.638, 2.357, 3.241], [4.402, 4.199, 5.429], [3.197, 2.055, 4.096], [9.632, 0.74, 7.06], [0.16, 1.407, 0.206], [1.481, 5.259, 8.115], [1.305, 1.316, 2.493], [6.599, 6.838, 8.462], [10.608, 5.339, 5.942], [8.26, 2.245, 1.008], [5.632, 2.688, 2.342], [3.816, 6.32, 7.751], [8.498, 10.103, 9.777], [0.518, 1.243, 5.002], [2.14, 8.172, 7.115], [3.123, 0.183, 0.698], [8.625, 7.465, 10.246], [7.795, 5.636, 6.509], [0.37, 10.235, 8.843], [1.546, 5.928, 1.527], [6.758, 8.614, 4.712], [1.656, 3.333, 5.979], [0.67, 2.34, 8.237], [3.63, 3.36, 8.298], [5.612, 6.449, 5.706], [6.214, 3.996, 7.876]], "Ti": [[6.132, 4.665, 6.177], [8.988, 5.043, 5.227], [5.118, 2.427, 8.232], [1.91, 7.038, 8.566], [8.017, 0.092, 7.688], [10.471, 5.21, 2.117], [10.23, 1.254, 9.093], [0.003, 3.955, 7.375], [1.472, 2.62, 4.202], [5.012, 6.752, 9.276], [1.996, 1.584, 0.847]]}}, "structure_relaxed_by_dft": {"cubic_cell_side_angstrom": 10.653, "positions_angstrom": {"Hf": [[4.784, 3.921, 0.986], [7.755, 3.349, 2.602], [7.077, 1.086, 10.386], [2.965, 4.531, 6.81], [7.205, 7.622, 6.458], [9.786, 8.545, 9.03], [5.173, 0.045, 6.477], [9.694, 0.85, 1.908], [3.937, 7.696, 6.021], [0.966, 7.851, 1.293], [6.828, 10.2, 3.459], [9.092, 1.37, 5.115], [4.251, 9.132, 0.464], [9.674, 8.474, 3.548], [2.564, 6.04, 3.338], [5.206, 2.498, 4.331], [7.392, 8.754, 0.507], [0.599, 7.296, 5.802]], "La": [[3.124, 10.118, 3.392], [7.78, 5.041, 9.847], [6.011, 6.735, 3.085], [1.567, 0.14, 6.831]], "O": [[6.32, 0.667, 8.283], [5.456, 8.729, 7.024], [10.613, 7.312, 7.726], [9.259, 3.274, 5.938], [8.409, 8.882, 7.498], [10.566, 9.538, 1.855], [6.789, 4.79, 1.458], [2.821, 8.372, 1.75], [1.231, 4.334, 3.424], [5.16, 0.409, 4.381], [5.025, 5.195, 10.079], [7.714, 10.615, 1.5], [9.899, 6.968, 2.018], [9.667, 4.459, 0.801], [8.445, 1.78, 8.994], [7.771, 8.314, 2.459], [7.292, 1.7, 3.9], [0.856, 7.761, 9.977], [8.986, 4.891, 3.373], [5.24, 9.47, 2.312], [9.53, 4.457, 8.499], [3.458, 7.908, 9.639], [1.025, 7.464, 3.644], [2.412, 6.157, 5.469], [3.808, 0.86, 7.658], [5.659, 2.522, 10.14], [3.927, 7.543, 3.992], [9.09, 7.151, 5.021], [5.72, 7.558, 0.412], [5.889, 10.056, 10.428], [5.588, 2.172, 6.307], [7.39, 0.209, 5.961], [6.813, 4.145, 4.486], [2.954, 3.067, 0.817], [3.449, 9.705, 5.659], [8.981, 10.421, 3.718], [0.173, 9.163, 5.246], [4.187, 5.248, 2.436], [9.635, 2.344, 3.237], [4.396, 4.2, 5.404], [3.194, 2.064, 4.083], [9.621, 0.742, 7.046], [0.162, 1.402, 0.208], [1.469, 5.263, 8.085], [1.302, 1.306, 2.487], [6.588, 6.843, 8.449], [10.593, 5.326, 5.921], [8.251, 2.221, 1.006], [5.629, 2.682, 2.343], [3.804, 6.316, 7.736], [8.473, 10.078, 9.763], [0.524, 1.218, 4.985], [2.13, 8.153, 7.094], [3.122, 0.188, 0.704], [8.616, 7.442, 10.236], [7.782, 5.608, 6.507], [0.365, 10.222, 8.827], [1.548, 5.924, 1.513], [6.743, 8.599, 4.713], [1.648, 3.32, 5.963], [0.685, 2.345, 8.221], [3.629, 3.391, 8.278], [5.605, 6.422, 5.726], [6.244, 3.982, 7.89]], "Ti": [[6.135, 4.621, 6.189], [8.967, 5.032, 5.209], [5.095, 2.423, 8.229], [1.903, 7.03, 8.556], [8.005, 0.101, 7.678], [10.473, 5.188, 2.108], [10.22, 1.265, 9.077], [0.004, 3.95, 7.348], [1.462, 2.619, 4.187], [4.995, 6.742, 9.256], [1.991, 1.585, 0.843]]}}, "run_times": ["melt and quench on the learned potential PET-MAD-S 1.6 (with VASP's single points, to correct its pressure), 6 runs (97 to 102 atoms): 6,405 to 11,289 s each on 4 vCPUs (AMD EPYC).", "r²SCAN+rVV10 relaxation in VASP, 6 runs (97 to 102 atoms): 467 to 1,912 s each on 16 vCPUs (AMD EPYC, Intel Xeon).", "r²SCAN response to a field in VASP, 4 runs (97 to 102 atoms): 2,138 to 3,485 s each on 16 vCPUs (AMD EPYC).", "r²SCAN+rVV10 force constants in VASP, 4 runs (97 to 102 atoms): 800 to 1,478 s each on 16 vCPUs (AMD EPYC, Intel Xeon).", "r²SCAN+rVV10 elastic constants in VASP, 6 runs (97 to 102 atoms): 1,364 to 3,909 s each on 16 vCPUs (AMD EPYC, Intel Xeon).", "HSE06 levels in VASP, 4 runs (97 to 102 atoms): 436 to 562 s each on 16 vCPUs (AMD EPYC).", "r²SCAN optical spectrum in VASP, 4 runs (97 to 102 atoms): 836 to 1,193 s each on 16 vCPUs (AMD EPYC, Intel Xeon)."]}